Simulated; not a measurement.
{"formula": "MgCuAs", "space_group": "P4/nmm", "property": "infrared spectrum", "method": {"name": "r²SCAN, from the harmonic vibrations at Γ and the Born charges", "program": "dft", "known_error": "In our tests of r²SCAN on 200 measured infrared and Raman lines of 41 crystals, half of the frequencies were within 1.6% and nine in ten within 7%, soft ones worst, but no intensity was compared with a measurement."}, "notes": ["By symmetry, the optical modes are 2A1g + B1g + 3Eg, seen in Raman spectra alone; and 2A2u + 2Eu, seen in infrared spectra alone.", "The lines are at their harmonic, transverse frequencies. Stability away from Γ wasn't calculated. Intensities are areas, averaged over directions and for a mole of the formula as it's written. A relative one has the largest as 100, and is null where symmetry forbids the line. Brackets give the direction of the field that is absorbed. Only the main shares of the kinetic energy are given. A line with no motion named may still stretch bonds.", "The remaining notes are on the crystal's structure and ground state.", "A real form can lie above another if it is made at high pressure or temperature. DFT can also misrank two forms, as r²SCAN puts rutile above anatase, and hcp Co above bcc."], "caution": "Some of these results are doubtful; see the notes after them.", "values": {"infrared_active_lines": 4, "strongest_line_cm-1": null}, "structure": {"origin_choice": 2, "cell": {"a": 3.961, "c": 6.265}, "sites": [["Mg", "2c", 0.25, 0.25, 0.321], ["Cu", "2a", 0.75, 0.25, 0], ["As", "2c", 0.25, 0.25, 0.7466]], "relaxed_in": "r²SCAN", "starting_structure": "a calculated one from the Materials Project"}, "ground_state": {"method": "r²SCAN", "program": "dft", "energy_above_hull_meV_per_atom": 22, "magnetic_order": "none"}, "notes_on_the_results": {"notes": ["In r²SCAN the least direct gap is only 0.12 eV, which is too small for us to rely on the response to a field. So the spectrum's numbers are only as calculated, and none but the number of lines counts as a value.", "The Born charges, as means over directions and each element's atoms, are 2.46 for Mg, 0.89 for Cu and −3.35 for As.", "The highest longitudinal wave lies at 292 cm⁻¹.", "The remaining notes are on the crystal's structure and ground state.", "Another structure of this formula, in space group Pnma, lies 7 meV per atom below the crystal.", "In r²SCAN, a gap as narrow as this crystal's is often half the real one, or less."]}, "run_times": {"this_property": ["r²SCAN DFPT Γ-point phonons, permittivity and Born charges with their ground state (6 atoms, 384 k-points, 4,704-point k-mesh for the field's response in a reduced basis): 2.4 min on 16 vCPUs (AMD EPYC).", "r²SCAN DFPT permittivity and Born charges with their ground state (6 atoms, 1,536 k-points, 5,600-point k-mesh for the field's response in a reduced basis): 3.9 min on 16 vCPUs (AMD EPYC).", "Together these used 1.7 vCPU-hours."]}}